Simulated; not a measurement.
{"formula": "CoPdO2", "space_group": "R-3m", "property": "relaxed structure and ground state", "method": {"name": "r²SCAN+D3", "program": "dft", "in_general": "The crystal is relaxed with density functional theory in a plane-wave PAW code, using r²SCAN+D3, with spin. That is r²SCAN, a meta-GGA functional, with the D3(BJ) correction for dispersion forces. DFT starts from a learned potential's guess (PET-MAD or PET-OMat) where that lies near the starting structure, and from the starting structure too where the guess goes far. A few collinear magnetic orders are tried wherever a moment survives, and the relaxation keeps the starting symmetry unless such an order lowers it. All this is at 0 K, for perfectly ordered crystals, without zero-point energy, spin–orbit coupling or a Hubbard U. D3 adds an attraction between pairs of atoms, whose strength goes by their elements and their numbers of neighbours. It is used with Becke–Johnson damping and without its three-body term. D4 has one, but its pair terms differ too, since they depend on charges and have other fitted numbers. In the binding between layers, chains or molecules, that difference outweighed the triples in about half of 38 crystals that we compared. For some elements the pairs' strength can change abruptly with the number of neighbours, which put steps of up to 75 meV per atom in the energies of their measured crystals as we scaled the cells. Such steps turned up with Cr, Mn, Fe, Co, Ni, Ge, Mo, Tc, Ru, Pd, In, Sn, W, Re, Tl and Pb, though seldom with some of them."}, "notes": ["The dispersion term of r²SCAN+D3 can change abruptly with an atom's number of neighbours. As we scaled measured crystals' cells, this put steps of up to 15 meV per atom in the energies of some with Co, and of up to 2 meV per atom in the energies of some with Pd. We didn't check this crystal or its elements' references for such a step. One could make its cell and energy wrong."], "structure": {"cell": {"a": 2.814, "c": 17.718}, "sites": [["Co", "3a", 0, 0, 0], ["Pd", "3b", 0, 0, 0.5], ["O", "6c", 0, 0, 0.3875]], "relaxed_in": "r²SCAN+D3", "starting_structure": "a calculated one from the Materials Project", "before_relaxation": {"space_group": "R-3m", "cell": {"a": 2.863, "c": 17.873}, "sites": [["Co", "3a", 0, 0, 0], ["Pd", "3b", 0, 0, 0.5], ["O", "6c", 0, 0, 0.3875]]}}, "values": {"volume_Å3_per_atom": 10.13, "density_g_per_cm3": 8.09, "formation_energy_eV_per_atom": -1.079, "band_gap_eV": 0.0, "magnetic_order": "none"}, "notes_on_the_results": {"notes": ["Relaxed CoPdO₂: space group R-3m, 4 atoms in the primitive cell, 10.13 Å³ per atom, 8.09 g/cm³", "Neighbours: Co has 6 O at 1.89 Å [CoO₆ octahedron, angles 84 to 96°]. Pd has 2 O at 1.99 Å (180° apart) and 6 Pd at 2.81 Å. O has 3 Co at 1.89 Å and 1 Pd at 1.99 Å. The shortest Co–Co distance is 2.81 Å and Co–Pd 3.37 Å.", "Formation energy: −1.079 eV per atom, from ferromagnetic fcc Co (space group Fm-3m; r²SCAN+D3 puts this form 24 meV per atom lower than hcp Co), fcc Pd (space group Fm-3m, ferromagnetic in r²SCAN+D3, unlike the real metal; the moments lower it by about 10 meV per atom) and O₂ molecules.", "Magnetism: no moments.", "This is the lowest state found from 11 collinear starts. On the structure relaxed from parallel spins, rougher runs with fewer k-points give the states these energies in meV per Pd: parallel, −1.9; no moments, 0. With each relaxed and with the full k-points, the lowest of them loses its moments.", "Band gap (r²SCAN+D3): none, so it is a metal. The density of states at the Fermi level, averaged over about 0.1 eV, is 0.12 per eV per atom."]}, "run_times": {"this_calculation": ["r²SCAN+D3 single point, 13 runs: from 4 s (4 atoms, 400 k-points, light settings) to 14 s (8 atoms, 200 k-points, spin-polarised, light settings) on 4 vCPUs, summing to 1.7 min.", "r²SCAN+D3 relaxation, 5 runs (4 atoms): from 5 s (1,323 k-points, spin-polarised, 6 steps) to 13 s (5,776 k-points, 4 steps) on 16 vCPUs (AMD EPYC), summing to 47 s.", "r²SCAN+D3 single point with band energies (4 atoms, 1,323 k-points, bands at 582 k-points): 13 s on 4 vCPUs (Intel Xeon).", "s-dftd3, D3 dispersion energies at several volumes (4 atoms): 1 s on 4 vCPUs (AMD EPYC).", "Together these used 20 vCPU-minutes."]}}